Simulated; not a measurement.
{"formula": "FeSi", "space_group": "P2_13", "property": "the elastic constants, and the bulk, shear and Young's moduli", "method": {"name": "small strains, starting from the crystal as relaxed in r²SCAN", "program": "VASP 6.6.1", "run_in": "r²SCAN", "as_run": ["VASP strained the relaxed crystal, in r²SCAN."], "in_general": "The cell is strained slightly along each independent direction, its atoms are relaxed, and the elastic constants are read from the stresses, in the ground state's own method and magnetic order. The moduli are Hill's means for a dense polycrystal at 0 K. They say how a perfect crystal gives at first, and nothing of when it yields or breaks. Our DFT code, VASP or ABINIT gives the forces and stresses, and our own scripts fit the constants to them. Outside our DFT code they also relax the atoms, and they correct VASP's stress for its cutoff."}, "notes": ["VASP strained the relaxed crystal, in r²SCAN."], "structure": {"cell": {"a": 4.442}, "sites": [["Fe", "4a", 0.1109, 0.1109, 0.1109], ["Si", "4a", 0.4052, 0.4052, 0.4052]], "relaxed_in": "r²SCAN", "starting_structure": "a calculated one from the Materials Project"}, "values": {"bulk_modulus_in_GPa": 200, "shear_modulus_in_GPa": 135, "Young's_modulus_in_GPa": 331}, "notes_on_the_results": {"notes": ["Elastic constants in GPa (atoms relaxed under strains of about 2%, averaged over magnetic domains): C₁₁ = 371, C₁₂ = 114, C₄₄ = 140.", "A polycrystal, by Hill's mean: bulk modulus 200 GPa, shear modulus 135 GPa, Young's modulus 331 GPa, Poisson's ratio 0.22."]}, "run_times": {"this_calculation": ["The learned potential PET-OMat, finite-difference Hessian to precondition DFT's relaxation, 9 runs (16 atoms): 13 to 15 s each on 4 vCPUs (AMD EPYC), summing to 2.1 min.", "VASP, r²SCAN relaxation in a fixed cell for the elastic constants, 9 runs (16 atoms, 936 k-points, spin-polarised): from 53 min (2 steps) to 5.1 h (4 steps) on 32 vCPUs, summing to 27 h.", "Together these used 865 vCPU-hours."]}}